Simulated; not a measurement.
{"formula": "CaMnP2O7", "space_group": "P-1", "property": "phonon spectrum", "method": {"name": "harmonic phonons by finite displacements in r²SCAN+U", "program": "The DFT code for the forces and phonopy 4.13 for the interpolation, with our own scripts for the force constants and sums", "known_error": "In our tests of r²SCAN on magnetic insulators, mostly with a U, the highest optical frequency at Γ, without any longitudinal shift, was typically 1% from the measured one and at worst 35% (17 crystals), and the entropy, which lacks the spins' part, up to 22% too low (4)."}, "notes": ["The force constants are from frozen waves at 8 distinct wavevectors, on a superlattice that is at least 13 Å across.", "The LO–TO splitting is from Born charges and ε∞ found by perturbation theory with PBEsol+U, on the crystal as relaxed in PBEsol+U, with a U of 3.9 eV on Mn, so the longitudinal modes and the highest frequency are less sure than the rest.", "The optical frequencies at Γ are without the shift of the longitudinal modes.", "The sums over the modes are given whether or not the crystal survives to each temperature, and leave out anharmonicity, thermal expansion and the spins' part.", "An instability between the calculated wavevectors could be missed, as could a weak one to a uniform strain.", "The Debye temperature is that of a Debye spectrum with the same mean frequency, and can lie far from the usual one, which rests on the sound waves.", "The dispersion's lines are in the reciprocal axes of the conventional cell, and run from Γ up to the wave that doubles the primitive cell. A point with * is interpolated, which is least sure for the lowest branches, and can make a real mode imaginary. At ζ = 0 the longitudinal modes have their shift for that direction.", "Wavevectors q are in the reciprocal axes of the conventional cell.", "The remaining notes are on the crystal's structure and ground state.", "In our tests on oxides of divalent Mn or Ni, the gap in r²SCAN with a U was mostly too narrow, by up to 1.8 eV.", "r²SCAN+U can choose the wrong magnetic order, or give one to a crystal that really has none."], "caution": "The crystal's structure or ground state is in some doubt; see the notes after the results.", "values": {"has_imaginary_modes": false, "highest_frequency_cm-1": 1226, "optical_frequencies_at_gamma_cm-1": [85, 102, 108, 112, 130, 132, 138, 152, 163, 168, 168, 176, 188, 195, 196, 206, 209, 223, 236, 238, 245, 250, 255, 261, 266, 287, 292, 347, 354, 359, 372, 388, 404, 423, 435, 479, 487, 512, 524, 536, 536, 541, 554, 558, 581, 603, 608, 730, 747, 929, 931, 998, 1013, 1028, 1039, 1050, 1056, 1090, 1111, 1132, 1136, 1159, 1170], "highest_longitudinal_frequency_at_gamma_cm-1": 1226, "frequencies_at_zone_boundary_cm-1": {"q = (1/2, 1/2, 0)": [52, 79, 100, 116, 122, 132, 136, 152, 156, 160, 160, 171, 171, 182, 184, 193, 193, 204, 213, 213, 217, 222, 224, 234, 245, 258, 261, 267, 278, 296, 333, 339, 353, 371, 397, 400, 437, 440, 488, 488, 514, 521, 524, 537, 556, 568, 573, 578, 602, 608, 741, 746, 932, 938, 1005, 1013, 1030, 1041, 1051, 1059, 1090, 1095, 1144, 1148, 1181, 1218], "q = (1/2, 0, 0)": [65, 79, 84, 86, 108, 117, 122, 132, 141, 148, 160, 160, 173, 174, 179, 182, 195, 195, 208, 213, 222, 227, 235, 243, 246, 250, 256, 258, 289, 292, 339, 340, 372, 383, 396, 405, 438, 443, 483, 483, 510, 525, 532, 535, 543, 555, 583, 585, 610, 610, 738, 744, 935, 970, 1005, 1008, 1034, 1043, 1056, 1056, 1097, 1127, 1131, 1139, 1172, 1177], "q = (0, 0, 1/2)": [70, 80, 83, 94, 105, 115, 116, 130, 143, 150, 157, 158, 166, 177, 179, 180, 191, 191, 201, 206, 215, 235, 236, 248, 259, 263, 265, 269, 292, 299, 341, 363, 366, 368, 399, 404, 420, 430, 480, 487, 518, 523, 525, 544, 551, 554, 582, 583, 607, 608, 734, 745, 932, 937, 1007, 1012, 1033, 1034, 1047, 1090, 1115, 1119, 1133, 1155, 1162, 1181], "q = (0, 1/2, 0)": [76, 79, 84, 99, 99, 112, 140, 148, 151, 153, 161, 165, 173, 186, 186, 188, 196, 200, 213, 217, 219, 227, 238, 244, 250, 255, 267, 267, 283, 286, 343, 356, 360, 378, 393, 403, 421, 425, 485, 493, 518, 526, 530, 530, 552, 555, 564, 576, 604, 612, 742, 742, 939, 939, 1005, 1009, 1030, 1033, 1052, 1065, 1086, 1092, 1143, 1155, 1189, 1219], "q = (1/2, 1/2, 1/2)": [80, 86, 104, 110, 120, 127, 135, 139, 140, 156, 159, 161, 165, 181, 187, 187, 193, 199, 204, 219, 221, 225, 237, 248, 250, 255, 272, 278, 279, 285, 337, 345, 356, 372, 396, 401, 441, 443, 482, 490, 513, 518, 527, 531, 547, 566, 572, 573, 608, 610, 733, 751, 935, 937, 1006, 1019, 1034, 1037, 1043, 1060, 1091, 1093, 1148, 1152, 1173, 1219], "q = (1/2, 0, 1/2)": [82, 84, 89, 91, 104, 117, 121, 130, 135, 143, 161, 164, 171, 179, 184, 187, 191, 201, 205, 207, 223, 227, 227, 239, 247, 251, 261, 270, 286, 298, 336, 346, 374, 376, 390, 413, 435, 440, 477, 488, 514, 516, 529, 530, 556, 559, 571, 577, 611, 615, 735, 746, 948, 953, 996, 1015, 1029, 1036, 1056, 1066, 1102, 1123, 1133, 1151, 1169, 1178], "q = (0, 1/2, 1/2)": [88, 98, 101, 115, 127, 131, 139, 143, 143, 148, 152, 160, 174, 174, 182, 189, 200, 205, 210, 211, 218, 223, 230, 236, 244, 249, 264, 269, 290, 302, 351, 352, 375, 376, 394, 402, 423, 424, 481, 483, 512, 524, 528, 536, 545, 568, 569, 575, 606, 612, 740, 742, 942, 945, 996, 1012, 1029, 1035, 1051, 1054, 1091, 1095, 1148, 1174, 1189, 1195]}, "dispersion_cm-1": {"(ζ, 0, 0)": {"ζ = 0": [0, 0, 0, 85, 102, 108, 112, 132, 138, 143, 152, 167, 168, 176, 179, 190, 195, 200, 206, 212, 223, 239, 245, 246, 255, 261, 266, 270, 291, 292, 347, 355, 361, 372, 388, 404, 423, 436, 479, 489, 512, 535, 536, 536, 554, 558, 581, 588, 606, 608, 731, 747, 929, 968, 999, 1013, 1039, 1046, 1056, 1060, 1090, 1129, 1136, 1141, 1170, 1170], "ζ = 1/4*": [36, 53, 62, 91, 100, 114, 125, 127, 141, 143, 154, 163, 169, 170, 184, 191, 192, 200, 207, 217, 219, 226, 236, 245, 254, 257, 258, 272, 289, 292, 344, 347, 360, 381, 392, 407, 433, 436, 481, 486, 511, 530, 532, 537, 550, 554, 581, 587, 608, 609, 735, 745, 932, 969, 1001, 1011, 1036, 1045, 1056, 1058, 1093, 1127, 1133, 1140, 1171, 1174], "ζ = 1/2": [65, 79, 84, 86, 108, 117, 122, 132, 141, 148, 160, 160, 173, 174, 179, 182, 195, 195, 208, 213, 222, 227, 235, 243, 246, 250, 256, 258, 289, 292, 339, 340, 372, 383, 396, 405, 438, 443, 483, 483, 510, 525, 532, 535, 543, 555, 583, 585, 610, 610, 738, 744, 935, 970, 1005, 1008, 1034, 1043, 1056, 1056, 1097, 1127, 1131, 1139, 1172, 1177]}, "(0, ζ, 0)": {"ζ = 0": [0, 0, 0, 85, 102, 109, 112, 131, 132, 138, 152, 165, 168, 168, 176, 195, 195, 205, 206, 214, 228, 236, 239, 245, 251, 255, 266, 267, 292, 333, 347, 357, 359, 372, 388, 408, 423, 435, 479, 497, 512, 526, 536, 536, 547, 556, 558, 581, 606, 608, 736, 747, 929, 938, 1002, 1013, 1033, 1039, 1051, 1056, 1090, 1116, 1136, 1157, 1170, 1214], "ζ = 1/4*": [39, 53, 88, 95, 104, 106, 119, 137, 141, 147, 152, 162, 169, 177, 178, 195, 199, 203, 208, 218, 222, 234, 239, 242, 243, 256, 264, 269, 286, 318, 345, 357, 360, 374, 391, 406, 422, 431, 482, 495, 514, 526, 532, 534, 549, 557, 560, 579, 605, 610, 738, 745, 933, 939, 1003, 1012, 1031, 1035, 1050, 1062, 1087, 1103, 1144, 1151, 1182, 1217], "ζ = 1/2": [76, 79, 84, 99, 99, 112, 140, 148, 151, 153, 161, 165, 173, 186, 186, 188, 196, 200, 213, 217, 219, 227, 238, 244, 250, 255, 267, 267, 283, 286, 343, 356, 360, 378, 393, 403, 421, 425, 485, 493, 518, 526, 530, 530, 552, 555, 564, 576, 604, 612, 742, 742, 939, 939, 1005, 1009, 1030, 1033, 1052, 1065, 1086, 1092, 1143, 1155, 1189, 1219]}, "(0, 0, ζ)": {"ζ = 0": [0, 0, 0, 85, 102, 108, 112, 132, 133, 138, 152, 163, 168, 176, 178, 188, 195, 196, 206, 210, 231, 239, 245, 250, 255, 257, 266, 274, 292, 315, 347, 355, 359, 372, 388, 405, 423, 436, 479, 487, 512, 530, 536, 540, 544, 558, 578, 581, 603, 608, 731, 747, 929, 936, 1007, 1013, 1030, 1039, 1056, 1090, 1098, 1125, 1136, 1141, 1170, 1180], "ζ = 1/4*": [41, 50, 80, 92, 96, 110, 119, 130, 131, 137, 160, 163, 165, 169, 181, 186, 192, 197, 203, 213, 218, 236, 242, 246, 257, 263, 265, 275, 292, 305, 344, 359, 363, 371, 393, 405, 422, 433, 479, 488, 513, 527, 531, 543, 546, 558, 580, 582, 605, 608, 732, 746, 930, 936, 1006, 1013, 1031, 1037, 1050, 1090, 1107, 1123, 1133, 1148, 1167, 1181], "ζ = 1/2": [70, 80, 83, 94, 105, 115, 116, 130, 143, 150, 157, 158, 166, 177, 179, 180, 191, 191, 201, 206, 215, 235, 236, 248, 259, 263, 265, 269, 292, 299, 341, 363, 366, 368, 399, 404, 420, 430, 480, 487, 518, 523, 525, 544, 551, 554, 582, 583, 607, 608, 734, 745, 932, 937, 1007, 1012, 1033, 1034, 1047, 1090, 1115, 1119, 1133, 1155, 1162, 1181]}}, "density_of_states": {"bin_width_cm-1": 100, "percent_of_modes": [5, 22, 18, 8, 7, 12, 3, 3, 0, 3, 11, 6, 1]}, "mean_frequency_cm-1": 479, "mean_frequency_by_element_cm-1": {"Ca": 198, "Mn": 179, "P": 643, "O": 514}, "debye_temperature_of_the_mean_frequency_K": 918, "widest_gap_cm-1": 176, "branch_groups": [{"branches": 36, "range_cm-1": [0, 413], "kinetic_energy_percent": {"O": 56, "Ca": 16, "Mn": 16, "P": 11}}, {"branches": 2, "range_cm-1": [420, 444], "kinetic_energy_percent": {"O": 96}}, {"branches": 2, "range_cm-1": [477, 497], "kinetic_energy_percent": {"O": 89, "P": 10}}, {"branches": 10, "range_cm-1": [509, 615], "kinetic_energy_percent": {"O": 75, "P": 24}}, {"branches": 2, "range_cm-1": [730, 751], "kinetic_energy_percent": {"O": 54, "P": 46}}, {"branches": 2, "range_cm-1": [927, 976], "kinetic_energy_percent": {"O": 82, "P": 18}}, {"branches": 2, "range_cm-1": [996, 1019], "kinetic_energy_percent": {"O": 88, "P": 12}}, {"branches": 10, "range_cm-1": [1027, 1226], "kinetic_energy_percent": {"O": 62, "P": 38}}], "zero_point_energy_meV_per_atom": 89.0, "vibrational_free_energy_meV_per_atom": {"50 K": 89, "100 K": 88, "200 K": 80, "298 K": 65, "600 K": -11, "1000 K": -163}, "vibrational_entropy_J_per_K_mol_atoms": {"50 K": 1.0, "100 K": 4.2, "200 K": 11.1, "298 K": 17.0, "600 K": 30.5, "1000 K": 42.1}, "isochoric_heat_capacity_J_per_K_mol_atoms": {"50 K": 2.4, "100 K": 7.1, "200 K": 13.1, "298 K": 16.6, "600 K": 21.6, "1000 K": 23.6}, "isochoric_specific_heat_at_298_K_J_per_g_K": 0.678, "mean_on_site_force_constant_N_per_m": {"Ca": 113, "Mn": 124, "P": 1026, "O": 355}, "rms_displacement_along_one_axis_at_298_K_Å": {"Ca": 0.099, "Mn": 0.086, "P": 0.073, "O": 0.097}, "rms_displacement_along_one_axis_at_0_K_Å": {"Ca": 0.052, "Mn": 0.045, "P": 0.041, "O": 0.059}, "rms_displacement_by_axis_at_298_K_Å": {"Ca": {"a": 0.112, "b": 0.086, "c": 0.098}, "Mn": {"a": 0.086, "b": 0.09, "c": 0.082}, "P": {"a": 0.079, "b": 0.07, "c": 0.073}, "O": {"a": 0.103, "b": 0.092, "c": 0.095}}}, "structure": {"cell": {"a": 6.633, "b": 6.605, "c": 6.549, "alpha": 83.14, "beta": 87.26, "gamma": 66.01}, "sites": [["Ca", "2i", 0.1869, 0.264, 0.371], ["Mn", "2i", 0.2329, 0.8952, 0.8499], ["P", "2i", 0.26, 0.7645, 0.3545], ["P", "2i", 0.3181, 0.3642, 0.8678], ["O", "2i", 0.1388, 0.945, 0.1788], ["O", "2i", 0.1427, 0.6184, 0.4337], ["O", "2i", 0.1439, 0.6007, 0.8678], ["O", "2i", 0.2583, 0.2099, 0.7543], ["O", "2i", 0.3109, 0.8816, 0.5201], ["O", "2i", 0.4141, 0.2575, 0.081], ["O", "2i", 0.4836, 0.5983, 0.263]], "relaxed_in": "r²SCAN+U (U = 1.7 eV on Mn)", "starting_structure": "a calculated one from the Materials Project"}, "ground_state": {"method": "r²SCAN+U", "program": "dft", "energy_above_hull_meV_per_atom": 0, "magnetic_order": "antiferromagnetic"}, "notes_on_the_results": {"notes": ["The zone's boundary is listed only where a wave doubles the cell. The softest mode there has 44% of its kinetic energy on O, 22% on Ca, 17% on Mn and 17% on P. O moves furthest.", "The forces are those of its calculated antiferromagnetic order at 0 K.", "The remaining notes are on the crystal's structure and ground state.", "The crystal's relaxation moved far from the starting structure."]}, "run_times": {"this_property": ["r²SCAN+U single point, 298 runs (spin-polarised): from 17 s (44 atoms, 32 k-points) to 2.1 min (88 atoms, 16 k-points) on 16 vCPUs, summing to 3.1 h.", "PBEsol+U single point, 2 runs (44 atoms, spin-polarised): 8 s (18 k-points) and 21 s (90 k-points) on 16 vCPUs (AMD EPYC).", "PBEsol+U relaxation (44 atoms, 18 k-points, spin-polarised, 8 steps): 29 s on 16 vCPUs (Intel Xeon).", "PBEsol+U single point with band energies, 3 runs (44 atoms, 90 k-points, spin-polarised): from 30 s (bands at 15 k-points) to 50 s (bands at 53 k-points) on 16 vCPUs (AMD EPYC), summing to 2.1 min.", "PBEsol+U DFPT permittivity and Born charges with their ground state (44 atoms, 18 k-points, further k-points of its own for the field's response, spin-polarised): 1.9 min on 16 vCPUs (Intel Xeon).", "phonopy, phonon spectrum and thermal properties from given force constants (22 atoms): 11 s on 4 vCPUs (AMD EPYC).", "phonopy, phonon density of states from given force constants (22 atoms): 6 s on 4 vCPUs (AMD EPYC).", "phonopy, phonon dispersion from given force constants (22 atoms): 2 s on 4 vCPUs (AMD EPYC).", "Together these used 51 vCPU-hours."]}}